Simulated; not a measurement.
{"formula": "La2CuAlS5", "space_group": "Cmc2_1", "property": "refractive index and optical absorption", "method": {"name": "r²SCAN by independent particles, moved to HSE06's gap, without excitons, local fields, phonons or spin–orbit coupling", "program": "dft", "known_error": "In our tests on 54 crystals with direct gaps over 1.2 eV, it missed the refractive index measured below the gap by 3% on average, while Abbe numbers were about a quarter too high, and absorption near the edge was often only half the measured."}, "notes": ["r²SCAN misplaces the f levels of La, so the transitions from or to them are unreliable.", "The onsets share the error of HSE06's gap. In our tests on 80 compounds of Cu or Ag, HSE06 missed the measured gap by 0.35 eV on average, and was usually too narrow.", "The remaining notes are on the crystal's structure and ground state.", "r²SCAN puts Cu's and Ag's filled d levels too high, so such a compound's gap is typically 0.6 to 1.1 eV too narrow, and can close."], "caution": "Some of these results are doubtful; see the notes after them.", "values": {"refractive_index_at_long_wavelengths": 2.63, "electronic_permittivity": 6.94, "refractive_index_at_589_nm": 2.92, "refractive_index_at_589_nm_by_polarisation": {"along a": 2.95, "along b": 2.92, "along c": 2.9}, "birefringence_at_long_wavelengths": 0.038, "birefringence_at_589_nm": 0.041, "abbe_number": null, "onset_of_direct_absorption_at_1_per_μm_eV": 2.16, "onset_above_band_gap_eV": 0.3, "onset_of_direct_absorption_at_10_per_μm_eV": 3.2, "direct_absorption_at_589_nm_per_μm": 0.29, "efficiency_of_an_ideal_solar_cell_0.5_μm_thick_by_direct_absorption_percent": 16.1}, "structure": {"cell": {"a": 3.991, "b": 17.136, "c": 11.165}, "sites": [["La", "4a", 0, 0.1146, 0], ["La", "4a", 0, 0.12, 0.3807], ["Cu", "4a", 0, 0.2436, 0.5925], ["Al", "4a", 0, 0.4058, 0.2127], ["S", "4a", 0, 0.0414, 0.6376], ["S", "4a", 0, 0.3057, 0.3497], ["S", "4a", 0, 0.3107, 0.0467], ["S", "4a", 0, 0.3573, 0.6876], ["S", "4a", 0, 0.4915, 0.3892]], "relaxed_in": "r²SCAN", "starting_structure": "a calculated one from the Alexandria database"}, "ground_state": {"method": "r²SCAN", "program": "dft", "energy_above_hull_meV_per_atom": 41, "magnetic_order": "none"}, "notes_on_the_results": {"notes": ["Every transition is moved up by 0.55 eV, which makes the least direct gap 2.10 eV, as in HSE06. The band gap in HSE06 is 1.86 eV, and without phonons nothing is absorbed between the two.", "The transition across r²SCAN's least direct gap, at Γ, is weak: its Kane energy 2|p|²/m is 0.28 eV, as a mean over polarisations (0.00 along a, 0.83 along b and 0.00 along c). The first transition at that point whose mean Kane energy is 1 eV or more lies 1.30 eV higher.", "Some polarisation reaches 1 per μm at 2.12 eV, and at 2.26 eV all of them do, a spread of 0.14 eV. By axis, it is first reached at 2.15 eV along a, 2.12 eV along b and 2.26 eV along c.", "Up to 9 eV, the mean ε₂, smoothed, has a peak of 9.2 at 6.4 eV.", "Light of 589 nm lies above the direct gap, so the index there is the real part of a complex one, which we haven't tested and which can change fast with the wavelength. The mean index rises by 0.1630 from 656 to 486 nm, for an Abbe number of 11.8, which doesn't count, since the crystal absorbs at or near those wavelengths.", "Sunlight (AM1.5G) offers 18.0 mA/cm² above the band gap of 1.86 eV, of which a film 500 nm thick on a mirror, with no reflection at its front, absorbs 11.3 by direct transitions. With only the radiative loss of a perfect absorber with that gap, a film's efficiency would be 16.1%."]}, "run_times": {"this_property": ["HSE06 single point with band energies (18 atoms, 60 k-points, bands at 2 k-points): 49 s on 32 vCPUs (AMD EPYC).", "r²SCAN single point with independent-particle optics, 2 runs (18 atoms, 81 k-points): 65 s (1 k-point for the optics, 78 empty bands) and 21 min (121 empty bands) on 4 vCPUs (AMD EPYC).", "Together these used 1.9 vCPU-hours."]}}